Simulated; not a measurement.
{"material": "amorphous LaNbO₄ on 4H-SiC", "family": "amorphous insulators on GaN and silicon carbide", "design": {"channel": "4H-SiC", "host": "La", "guest": "Nb", "share": 0.5, "nitrogen": 0}, "what": "one periodic stack of amorphous LaNbO₄ and 4H-SiC(0001), with two interfaces", "formula": "La15Nb15C120H24O72Si120", "method": "Quenched from the melt with the learned potential PET-MAD, and partly relaxed in r²SCAN with the channel's inner planes held. The barriers use this stack's line-up, HSE06 edges for the channel, and dielectric-dependent PBE0 edges for the vibrating glass. The channel is two mirrored halves, whose backs are capped with hydrogen and face each other across a gap.", "check_against_measurements": {"summary": "Barriers for holes were compared with 18 photoemission values from three groups, mostly of simple oxides on GaN. A change of insulator within one group's values was 0.63 eV off, against 1.03 eV for predicting no change, but among the metal oxides alone it was hardly better than predicting no change. Barriers for electrons failed the same check (1.6 eV off, no better than no change), and oxynitrides, the interface's own dipole and the other properties are unchecked.", "properties": {"barrier for holes": {"bar": "missed, with an error in a change of 0.63 eV, where 0.5 was allowed and predicting no change gives 1.03", "least_change_taken_as_resolved": "0.65 eV"}}, "failed": {"barrier for electrons": "an error in a change of 1.63 eV, against a bar of 0.50 and 1.60 for predicting no change"}}, "known_limit": "Against 12 measured cases on GaN and SiC, ten of this method's conduction edges were within about 0.8 eV, as often high as low. MgO's was about 3 eV too low, and that of an oxide of Al and Ti 1.5 eV too high. So a change in the barrier for electrons between insulators was no better than predicting none.", "caveats": ["By our own rule, a cell is partly crystallised if its cations' strongest Bragg peak is over half a perfect crystal's. Glassy ones have 0.15 to 0.4 of it, and some lie between.", "The hybrid's gaps of these glasses can miss those of real films by about 2 eV either way. Silica's is 9.9 eV against a measured 8.9 (Afanas'ev and Stesmans, 2000), and MgO's barriers on GaN are 2.3 eV for holes and 0.1 for electrons, against a measured 1.2 and 2.8 (Supardan and colleagues, 2019)."], "quench_ps": 13.8, "partly_crystallised": false, "strongest_bragg_peak_of_the_cations": 0.324, "barriers_ev": {"electrons": -0.041, "holes": 2.263}, "r2scan_gap_at_one_k_point_ev": 1.988, "largest_force_left_ev_angstrom": 0.081, "structure_from_learned_potential": {"lattice_angstrom": [[9.228, 5.328, 0.0], [-9.228, 5.328, 0.0], [0.0, 0.0, 45.439]], "sites_fractional": [["Si", 0.9975, 0.5, 0.6018], ["Si", 0.165, 0.8331, 0.6017], ["Si", 0.001, 0.0003, 0.6043], ["Si", 0.1638, 0.3349, 0.6023], ["Si", 0.3341, 0.6679, 0.6039], ["Si", 0.3337, 0.1666, 0.6023], ["Si", 0.4968, 0.4984, 0.6042], ["Si", 0.6705, 0.8371, 0.6039], ["Si", 0.5009, 0.0004, 0.605], ["Si", 0.6689, 0.3361, 0.6042], ["Si", 0.8333, 0.666, 0.6016], ["Si", 0.8329, 0.1668, 0.6032], ["C", 0.1664, 0.6668, 0.5894], ["C", 0.3339, 0.0002, 0.5893], ["C", 0.1667, 0.1676, 0.5898], ["C", 0.3329, 0.5003, 0.5896], ["C", 0.502, 0.8346, 0.5901], ["C", 0.5003, 0.3339, 0.5902], ["C", 0.6643, 0.6661, 0.5904], ["C", 0.8362, 0.0019, 0.5895], ["C", 0.6665, 0.1678, 0.5901], ["C", 0.8322, 0.4998, 0.5883], ["C", 0.9992, 0.8348, 0.5888], ["C", 0.9977, 0.3335, 0.5886], ["Si", 0.1667, 0.6667, 0.5477], ["Si", 0.3339, 0.0001, 0.5478], ["Si", 0.1664, 0.1665, 0.5479], ["Si", 0.3335, 0.5002, 0.5479], ["Si", 0.5006, 0.8339, 0.5483], ["Si", 0.5002, 0.3335, 0.548], ["Si", 0.6656, 0.6665, 0.5481], ["Si", 0.8339, 0.0003, 0.5479], ["Si", 0.6665, 0.1668, 0.5483], ["Si", 0.8329, 0.4995, 0.5473], ["Si", 0.9998, 0.8339, 0.5475], ["Si", 0.9992, 0.3331, 0.5474], ["C", 0.1667, 0.5, 0.534], ["C", 0.3333, 0.8333, 0.534], ["C", 0.1667, 1.0, 0.534], ["C", 0.3333, 0.3333, 0.534], ["C", 0.5, 0.6667, 0.534], ["C", 0.5, 0.1667, 0.534], ["C", 0.6667, 0.5, 0.534], ["C", 0.8333, 0.8333, 0.534], ["C", 0.6667, 1.0, 0.534], ["C", 0.8333, 0.3333, 0.534], ["C", 0.0, 0.6667, 0.534], ["C", 0.0, 0.1667, 0.534], ["Si", 0.1667, 0.5, 0.4923], ["Si", 0.3333, 0.8333, 0.4923], ["Si", 0.1667, 1.0, 0.4923], ["Si", 0.3333, 0.3333, 0.4923], ["Si", 0.5, 0.6667, 0.4923], ["Si", 0.5, 0.1667, 0.4923], ["Si", 0.6667, 0.5, 0.4923], ["Si", 0.8333, 0.8333, 0.4923], ["Si", 0.6667, 1.0, 0.4923], ["Si", 0.8333, 0.3333, 0.4923], ["Si", 0.0, 0.6667, 0.4923], ["Si", 0.0, 0.1667, 0.4923], ["C", 0.1667, 0.6667, 0.4784], ["C", 0.3333, 0.0, 0.4784], ["C", 0.1667, 0.1667, 0.4784], ["C", 0.3333, 0.5, 0.4784], ["C", 0.5, 0.8333, 0.4784], ["C", 0.5, 0.3333, 0.4784], ["C", 0.6667, 0.6667, 0.4784], ["C", 0.8333, 0.0, 0.4784], ["C", 0.6667, 0.1667, 0.4784], ["C", 0.8333, 0.5, 0.4784], ["C", 0.0, 0.8333, 0.4784], ["C", 0.0, 0.3333, 0.4784], ["Si", 0.1667, 0.6667, 0.4369], ["Si", 0.3333, 0.0, 0.4369], ["Si", 0.1667, 0.1667, 0.4369], ["Si", 0.3333, 0.5, 0.4369], ["Si", 0.5, 0.8333, 0.4369], ["Si", 0.5, 0.3333, 0.4369], ["Si", 0.6667, 0.6667, 0.4369], ["Si", 0.8333, 0.0, 0.4369], ["Si", 0.6667, 0.1667, 0.4369], ["Si", 0.8333, 0.5, 0.4369], ["Si", 0.0, 0.8333, 0.4369], ["Si", 0.0, 0.3333, 0.4369], ["C", 1.0, 0.5, 0.4231], ["C", 0.1667, 0.8333, 0.4231], ["C", 0.0, 0.0, 0.4231], ["C", 0.1667, 0.3333, 0.4231], ["C", 0.3333, 0.6667, 0.4231], ["C", 0.3333, 0.1667, 0.4231], ["C", 0.5, 0.5, 0.4231], ["C", 0.6667, 0.8333, 0.4231], ["C", 0.5, 1.0, 0.4231], ["C", 0.6667, 0.3333, 0.4231], ["C", 0.8333, 0.6667, 0.4231], ["C", 0.8333, 0.1667, 0.4231], ["Si", 1.0, 0.5, 0.3815], ["Si", 0.1667, 0.8333, 0.3815], ["Si", 0.0, 0.0, 0.3815], ["Si", 0.1667, 0.3333, 0.3815], ["Si", 0.3333, 0.6667, 0.3815], ["Si", 0.3333, 0.1667, 0.3815], ["Si", 0.5, 0.5, 0.3815], ["Si", 0.6667, 0.8333, 0.3815], ["Si", 0.5, 1.0, 0.3815], ["Si", 0.6667, 0.3333, 0.3815], ["Si", 0.8333, 0.6667, 0.3815], ["Si", 0.8333, 0.1667, 0.3815], ["C", 0.1667, 0.6667, 0.3676], ["C", 0.3333, 0.0, 0.3676], ["C", 0.1667, 0.1667, 0.3676], ["C", 0.3333, 0.5, 0.3676], ["C", 0.5, 0.8333, 0.3676], ["C", 0.5, 0.3333, 0.3676], ["C", 0.6667, 0.6667, 0.3676], ["C", 0.8333, 0.0, 0.3676], ["C", 0.6667, 0.1667, 0.3676], ["C", 0.8333, 0.5, 0.3676], ["C", 0.0, 0.8333, 0.3676], ["C", 0.0, 0.3333, 0.3676], ["H", 0.1667, 0.6667, 0.344], ["H", 0.3333, 0.0, 0.344], ["H", 0.1667, 0.1667, 0.344], ["H", 0.3333, 0.5, 0.344], ["H", 0.5, 0.8333, 0.344], ["H", 0.5, 0.3333, 0.344], ["H", 0.6667, 0.6667, 0.344], ["H", 0.8333, 0.0, 0.344], ["H", 0.6667, 0.1667, 0.344], ["H", 0.8333, 0.5, 0.344], ["H", 0.0, 0.8333, 0.344], ["H", 0.0, 0.3333, 0.344], ["Si", 0.996, 0.5015, 0.9997], ["Si", 0.1644, 0.8361, 0.9991], ["Si", 0.9971, 0.0034, 0.9984], ["Si", 0.1665, 0.3422, 0.9998], ["Si", 0.3336, 0.6713, 0.0022], ["Si", 0.3334, 0.1675, 0.9974], ["Si", 0.4995, 0.5084, 0.9991], ["Si", 0.6664, 0.8372, 0.0009], ["Si", 0.5026, 0.0043, 0.0001], ["Si", 0.6641, 0.3359, 0.9985], ["Si", 0.8301, 0.6692, 0.9996], ["Si", 0.8318, 0.1699, 0.0007], ["C", 0.1635, 0.6681, 0.0135], ["C", 0.3329, 0.0021, 0.0131], ["C", 0.1662, 0.171, 0.0116], ["C", 0.3331, 0.5039, 0.0143], ["C", 0.5004, 0.8367, 0.0143], ["C", 0.4977, 0.3375, 0.0119], ["C", 0.6654, 0.6704, 0.014], ["C", 0.8328, 0.0034, 0.0138], ["C", 0.667, 0.1714, 0.0139], ["C", 0.8315, 0.5023, 0.0131], ["C", 0.9985, 0.8373, 0.0129], ["C", 0.9984, 0.3367, 0.0136], ["Si", 0.1657, 0.6669, 0.0554], ["Si", 0.3331, 0.0006, 0.0549], ["Si", 0.1668, 0.1672, 0.0544], ["Si", 0.3335, 0.5003, 0.0557], ["Si", 0.5002, 0.834, 0.0558], ["Si", 0.4994, 0.3339, 0.0545], ["Si", 0.6664, 0.667, 0.0555], ["Si", 0.8334, 0.0004, 0.0555], ["Si", 0.6667, 0.1677, 0.0554], ["Si", 0.8331, 0.5002, 0.0551], ["Si", 0.9999, 0.8344, 0.0549], ["Si", 0.9996, 0.334, 0.0555], ["C", 0.1667, 0.5, 0.0691], ["C", 0.3333, 0.8333, 0.0691], ["C", 0.1667, 1.0, 0.0691], ["C", 0.3333, 0.3333, 0.0691], ["C", 0.5, 0.6667, 0.0691], ["C", 0.5, 0.1667, 0.0691], ["C", 0.6667, 0.5, 0.0691], ["C", 0.8333, 0.8333, 0.0691], ["C", 0.6667, 1.0, 0.0691], ["C", 0.8333, 0.3333, 0.0691], ["C", 0.0, 0.6667, 0.0691], ["C", 0.0, 0.1667, 0.0691], ["Si", 0.1667, 0.5, 0.1108], ["Si", 0.3333, 0.8333, 0.1108], ["Si", 0.1667, 1.0, 0.1108], ["Si", 0.3333, 0.3333, 0.1108], ["Si", 0.5, 0.6667, 0.1108], ["Si", 0.5, 0.1667, 0.1108], ["Si", 0.6667, 0.5, 0.1108], ["Si", 0.8333, 0.8333, 0.1108], ["Si", 0.6667, 1.0, 0.1108], ["Si", 0.8333, 0.3333, 0.1108], ["Si", 0.0, 0.6667, 0.1108], ["Si", 0.0, 0.1667, 0.1108], ["C", 0.1667, 0.6667, 0.1247], ["C", 0.3333, 0.0, 0.1247], ["C", 0.1667, 0.1667, 0.1247], ["C", 0.3333, 0.5, 0.1247], ["C", 0.5, 0.8333, 0.1247], ["C", 0.5, 0.3333, 0.1247], ["C", 0.6667, 0.6667, 0.1247], ["C", 0.8333, 0.0, 0.1247], ["C", 0.6667, 0.1667, 0.1247], ["C", 0.8333, 0.5, 0.1247], ["C", 0.0, 0.8333, 0.1247], ["C", 0.0, 0.3333, 0.1247], ["Si", 0.1667, 0.6667, 0.1662], ["Si", 0.3333, 0.0, 0.1662], ["Si", 0.1667, 0.1667, 0.1662], ["Si", 0.3333, 0.5, 0.1662], ["Si", 0.5, 0.8333, 0.1662], ["Si", 0.5, 0.3333, 0.1662], ["Si", 0.6667, 0.6667, 0.1662], ["Si", 0.8333, 0.0, 0.1662], ["Si", 0.6667, 0.1667, 0.1662], ["Si", 0.8333, 0.5, 0.1662], ["Si", 0.0, 0.8333, 0.1662], ["Si", 0.0, 0.3333, 0.1662], ["C", 1.0, 0.5, 0.18], ["C", 0.1667, 0.8333, 0.18], ["C", 0.0, 0.0, 0.18], ["C", 0.1667, 0.3333, 0.18], ["C", 0.3333, 0.6667, 0.18], ["C", 0.3333, 0.1667, 0.18], ["C", 0.5, 0.5, 0.18], ["C", 0.6667, 0.8333, 0.18], ["C", 0.5, 1.0, 0.18], ["C", 0.6667, 0.3333, 0.18], ["C", 0.8333, 0.6667, 0.18], ["C", 0.8333, 0.1667, 0.18], ["Si", 1.0, 0.5, 0.2216], ["Si", 0.1667, 0.8333, 0.2216], ["Si", 0.0, 0.0, 0.2216], ["Si", 0.1667, 0.3333, 0.2216], ["Si", 0.3333, 0.6667, 0.2216], ["Si", 0.3333, 0.1667, 0.2216], ["Si", 0.5, 0.5, 0.2216], ["Si", 0.6667, 0.8333, 0.2216], ["Si", 0.5, 1.0, 0.2216], ["Si", 0.6667, 0.3333, 0.2216], ["Si", 0.8333, 0.6667, 0.2216], ["Si", 0.8333, 0.1667, 0.2216], ["C", 0.1667, 0.6667, 0.2355], ["C", 0.3333, 0.0, 0.2355], ["C", 0.1667, 0.1667, 0.2355], ["C", 0.3333, 0.5, 0.2355], ["C", 0.5, 0.8333, 0.2355], ["C", 0.5, 0.3333, 0.2355], ["C", 0.6667, 0.6667, 0.2355], ["C", 0.8333, 0.0, 0.2355], ["C", 0.6667, 0.1667, 0.2355], ["C", 0.8333, 0.5, 0.2355], ["C", 0.0, 0.8333, 0.2355], ["C", 0.0, 0.3333, 0.2355], ["H", 0.1667, 0.6667, 0.2591], ["H", 0.3333, 0.0, 0.2591], ["H", 0.1667, 0.1667, 0.2591], ["H", 0.3333, 0.5, 0.2591], ["H", 0.5, 0.8333, 0.2591], ["H", 0.5, 0.3333, 0.2591], ["H", 0.6667, 0.6667, 0.2591], ["H", 0.8333, 0.0, 0.2591], ["H", 0.6667, 0.1667, 0.2591], ["H", 0.8333, 0.5, 0.2591], ["H", 0.0, 0.8333, 0.2591], ["H", 0.0, 0.3333, 0.2591], ["O", 0.5943, 0.2448, 0.882], ["Nb", 0.4739, 0.4632, 0.6824], ["O", 0.2205, 0.3161, 0.8069], ["O", 0.4336, 0.738, 0.9139], ["O", 0.3252, 0.1569, 0.6396], ["O", 0.835, 0.2081, 0.8382], ["La", 0.5409, 0.0955, 0.8408], ["Nb", 0.2663, 0.2148, 0.7259], ["O", 0.501, 0.0038, 0.6404], ["O", 0.756, 0.8456, 0.8222], ["O", 0.6764, 0.3497, 0.6401], ["O", 0.1646, 0.8062, 0.7818], ["O", 0.814, 0.6748, 0.751], ["O", 0.5161, 0.5376, 0.9041], ["O", 0.4534, 0.2799, 0.7018], ["O", 0.5968, 0.1823, 0.7911], ["O", 0.2803, 0.3624, 0.6956], ["Nb", 0.5541, 0.6777, 0.9308], ["O", 0.4178, 0.3873, 0.7565], ["La", 0.1475, 0.0809, 0.7975], ["O", 0.1696, 0.371, 0.9639], ["La", 0.5949, 0.1732, 0.6796], ["O", 0.5309, 0.6822, 0.7776], ["O", 0.0124, 0.0006, 0.6409], ["O", 0.4836, 0.4852, 0.6409], ["O", 0.9143, 0.4082, 0.7802], ["O", 0.4206, 0.6124, 0.8312], ["La", 0.8287, 0.005, 0.8645], ["O", 0.081, 0.5335, 0.8399], ["O", 0.4981, 0.5369, 0.9632], ["O", 0.9841, 0.4912, 0.6382], ["O", 0.1835, 0.4524, 0.9082], ["La", 0.9532, 0.7484, 0.925], ["O", 0.8512, 0.8801, 0.6968], ["O", 0.3218, 0.1002, 0.8279], ["O", 0.661, 0.2096, 0.7342], ["O", 0.6835, 0.5221, 0.6893], ["La", 0.0468, 0.8154, 0.7322], ["O", 0.8401, 0.1663, 0.6396], ["O", 0.3246, 0.9313, 0.8713], ["O", 0.7697, 0.4408, 0.8267], ["La", 0.3511, 0.7568, 0.6833], ["Nb", 0.8146, 0.0156, 0.9368], ["O", 0.9676, 0.0978, 0.9091], ["Nb", 0.2903, 0.7521, 0.7685], ["Nb", 0.1952, 0.0001, 0.6633], ["O", 0.3183, 0.242, 0.8799], ["La", 0.0582, 0.4069, 0.7391], ["O", 0.8195, 0.6654, 0.9642], ["O", 0.3173, 0.9646, 0.6865], ["O", 0.249, 0.066, 0.7516], ["O", 0.2448, 0.5574, 0.7762], ["Nb", 0.1761, 0.5557, 0.9396], ["O", 0.3301, 0.1569, 0.9613], ["La", 0.7604, 0.3188, 0.9221], ["O", 0.7456, 0.8189, 0.9133], ["O", 0.0001, 0.6967, 0.6879], ["O", 0.5354, 0.4537, 0.81], ["O", 0.0525, 0.008, 0.848], ["O", 0.9834, 0.0077, 0.9619], ["O", 0.1598, 0.8417, 0.638], ["O", 0.5008, 0.636, 0.6988], ["O", 0.738, 0.0073, 0.7642], ["O", 0.1412, 0.4994, 0.6899], ["O", 0.3337, 0.6719, 0.9655], ["O", 0.1259, 0.2349, 0.7473], ["O", 0.1565, 0.6868, 0.9142], ["La", 0.6795, 0.4262, 0.772], ["O", 0.9516, 0.1875, 0.6896], ["O", 0.9983, 0.4961, 0.9617], ["O", 0.1598, 0.9852, 0.9073], ["O", 0.6514, 0.9667, 0.6912], ["O", 0.5666, 0.8915, 0.8514], ["Nb", 0.6009, 0.0614, 0.761], ["O", 0.1358, 0.0547, 0.6989], ["Nb", 0.8472, 0.5449, 0.669], ["Nb", 0.9137, 0.3967, 0.822], ["O", 0.3328, 0.6683, 0.6392], ["O", 0.1821, 0.6841, 0.7326], ["O", 0.7099, 0.0601, 0.9103], ["O", 0.1454, 0.339, 0.638], ["O", 0.8527, 0.3774, 0.6858], ["Nb", 0.8125, 0.9891, 0.6712], ["O", 0.5147, 0.0052, 0.9647], ["O", 0.6976, 0.8567, 0.6396], ["O", 0.8386, 0.6574, 0.6372], ["O", 0.8038, 0.5332, 0.8987], ["Nb", 0.2277, 0.0522, 0.8675], ["O", 0.6644, 0.3331, 0.963], ["O", 0.8344, 0.1658, 0.9638], ["O", 0.1596, 0.8291, 0.9632], ["La", 0.2106, 0.2301, 0.9284], ["Nb", 0.3875, 0.4685, 0.7918], ["La", 0.3539, 0.9498, 0.9301], ["O", 0.6694, 0.845, 0.964], ["La", 0.606, 0.4522, 0.8669], ["O", 0.4468, 0.891, 0.7408], ["Nb", 0.017, 0.3534, 0.6656], ["La", 0.289, 0.6778, 0.8695], ["O", 0.4637, 0.8857, 0.7971], ["Nb", 0.5657, 0.789, 0.8153], ["La", 0.6791, 0.7845, 0.7349]]}, "structure_after_r2scan": {"lattice_angstrom": [[9.228, 5.328, 0.0], [-9.228, 5.328, 0.0], [0.0, 0.0, 45.439]], "sites_fractional": [["Si", 0.9971, 0.4989, 0.6018], ["Si", 0.1638, 0.8303, 0.6012], ["Si", 0.0006, 0.9983, 0.6045], ["Si", 0.1636, 0.3327, 0.6024], ["Si", 0.3336, 0.6655, 0.6035], ["Si", 0.332, 0.1626, 0.6026], ["Si", 0.4948, 0.4951, 0.6047], ["Si", 0.6696, 0.8348, 0.6039], ["Si", 0.4996, 0.9968, 0.6047], ["Si", 0.668, 0.3343, 0.6043], ["Si", 0.8323, 0.6639, 0.6019], ["Si", 0.8318, 0.1646, 0.6033], ["C", 0.166, 0.6648, 0.5892], ["C", 0.3331, 0.9976, 0.5893], ["C", 0.1663, 0.1656, 0.5901], ["C", 0.3323, 0.498, 0.5897], ["C", 0.5015, 0.8324, 0.5899], ["C", 0.4988, 0.3312, 0.5906], ["C", 0.6631, 0.6635, 0.5908], ["C", 0.8356, 0.0, 0.5897], ["C", 0.6655, 0.1658, 0.5903], ["C", 0.8316, 0.4983, 0.5884], ["C", 0.9978, 0.8325, 0.5889], ["C", 0.9973, 0.3319, 0.5888], ["Si", 0.1666, 0.6663, 0.5476], ["Si", 0.3338, 0.9997, 0.5477], ["Si", 0.1663, 0.1662, 0.548], ["Si", 0.3336, 0.4997, 0.548], ["Si", 0.5006, 0.8334, 0.5483], ["Si", 0.4998, 0.333, 0.5482], ["Si", 0.6652, 0.6658, 0.5483], ["Si", 0.8339, 0.0001, 0.548], ["Si", 0.6664, 0.1665, 0.5483], ["Si", 0.8328, 0.4992, 0.5474], ["Si", 0.9994, 0.8335, 0.5475], ["Si", 0.9991, 0.3329, 0.5475], ["C", 0.1667, 0.5, 0.534], ["C", 0.3333, 0.8333, 0.534], ["C", 0.1667, 1.0, 0.534], ["C", 0.3333, 0.3333, 0.534], ["C", 0.5, 0.6667, 0.534], ["C", 0.5, 0.1667, 0.534], ["C", 0.6667, 0.5, 0.534], ["C", 0.8333, 0.8333, 0.534], ["C", 0.6667, 1.0, 0.534], ["C", 0.8333, 0.3333, 0.534], ["C", 0.0, 0.6667, 0.534], ["C", 0.0, 0.1667, 0.534], ["Si", 0.1667, 0.5, 0.4923], ["Si", 0.3333, 0.8333, 0.4923], ["Si", 0.1667, 1.0, 0.4923], ["Si", 0.3333, 0.3333, 0.4923], ["Si", 0.5, 0.6667, 0.4923], ["Si", 0.5, 0.1667, 0.4923], ["Si", 0.6667, 0.5, 0.4923], ["Si", 0.8333, 0.8333, 0.4923], ["Si", 0.6667, 1.0, 0.4923], ["Si", 0.8333, 0.3333, 0.4923], ["Si", 0.0, 0.6667, 0.4923], ["Si", 0.0, 0.1667, 0.4923], ["C", 0.1667, 0.6667, 0.4784], ["C", 0.3333, 0.0, 0.4784], ["C", 0.1667, 0.1667, 0.4784], ["C", 0.3333, 0.5, 0.4784], ["C", 0.5, 0.8333, 0.4784], ["C", 0.5, 0.3333, 0.4784], ["C", 0.6667, 0.6667, 0.4784], ["C", 0.8333, 0.0, 0.4784], ["C", 0.6667, 0.1667, 0.4784], ["C", 0.8333, 0.5, 0.4784], ["C", 0.0, 0.8333, 0.4784], ["C", 0.0, 0.3333, 0.4784], ["Si", 0.1667, 0.6667, 0.4369], ["Si", 0.3333, 0.0, 0.4369], ["Si", 0.1667, 0.1667, 0.4369], ["Si", 0.3333, 0.5, 0.4369], ["Si", 0.5, 0.8333, 0.4369], ["Si", 0.5, 0.3333, 0.4369], ["Si", 0.6667, 0.6667, 0.4369], ["Si", 0.8333, 0.0, 0.4369], ["Si", 0.6667, 0.1667, 0.4369], ["Si", 0.8333, 0.5, 0.4369], ["Si", 0.0, 0.8333, 0.4369], ["Si", 0.0, 0.3333, 0.4369], ["C", 1.0, 0.5, 0.4231], ["C", 0.1667, 0.8333, 0.4231], ["C", 0.0, 0.0, 0.4231], ["C", 0.1667, 0.3333, 0.4231], ["C", 0.3333, 0.6667, 0.4231], ["C", 0.3333, 0.1667, 0.4231], ["C", 0.5, 0.5, 0.4231], ["C", 0.6667, 0.8333, 0.4231], ["C", 0.5, 1.0, 0.4231], ["C", 0.6667, 0.3333, 0.4231], ["C", 0.8333, 0.6667, 0.4231], ["C", 0.8333, 0.1667, 0.4231], ["Si", 1.0, 0.5, 0.3815], ["Si", 0.1667, 0.8333, 0.3815], ["Si", 0.0, 0.0, 0.3815], ["Si", 0.1667, 0.3333, 0.3815], ["Si", 0.3333, 0.6667, 0.3815], ["Si", 0.3333, 0.1667, 0.3815], ["Si", 0.5, 0.5, 0.3815], ["Si", 0.6667, 0.8333, 0.3815], ["Si", 0.5, 1.0, 0.3815], ["Si", 0.6667, 0.3333, 0.3815], ["Si", 0.8333, 0.6667, 0.3815], ["Si", 0.8333, 0.1667, 0.3815], ["C", 0.1667, 0.6667, 0.3676], ["C", 0.3333, 0.0, 0.3676], ["C", 0.1667, 0.1667, 0.3676], ["C", 0.3333, 0.5, 0.3676], ["C", 0.5, 0.8333, 0.3676], ["C", 0.5, 0.3333, 0.3676], ["C", 0.6667, 0.6667, 0.3676], ["C", 0.8333, 0.0, 0.3676], ["C", 0.6667, 0.1667, 0.3676], ["C", 0.8333, 0.5, 0.3676], ["C", 0.0, 0.8333, 0.3676], ["C", 0.0, 0.3333, 0.3676], ["H", 0.1667, 0.6667, 0.344], ["H", 0.3333, 0.0, 0.344], ["H", 0.1667, 0.1667, 0.344], ["H", 0.3333, 0.5, 0.344], ["H", 0.5, 0.8333, 0.344], ["H", 0.5, 0.3333, 0.344], ["H", 0.6667, 0.6667, 0.344], ["H", 0.8333, 0.0, 0.344], ["H", 0.6667, 0.1667, 0.344], ["H", 0.8333, 0.5, 0.344], ["H", 0.0, 0.8333, 0.344], ["H", 0.0, 0.3333, 0.344], ["Si", 0.999, 0.4988, 0.9995], ["Si", 0.167, 0.8335, 0.9991], ["Si", 0.0013, 0.0021, 0.9993], ["Si", 0.1676, 0.3356, 0.0007], ["Si", 0.3338, 0.6688, 0.0022], ["Si", 0.3359, 0.1664, 0.9989], ["Si", 0.5011, 0.5044, 0.9997], ["Si", 0.6686, 0.8351, 0.0006], ["Si", 0.5045, 0.0046, 0.0], ["Si", 0.6667, 0.3347, 0.9988], ["Si", 0.8299, 0.6672, 0.9988], ["Si", 0.8334, 0.1661, 0.0004], ["C", 0.165, 0.6658, 0.0138], ["C", 0.3344, 0.9998, 0.0134], ["C", 0.1683, 0.1684, 0.013], ["C", 0.3341, 0.5016, 0.0142], ["C", 0.5017, 0.8352, 0.0137], ["C", 0.5006, 0.3362, 0.0128], ["C", 0.6665, 0.6683, 0.014], ["C", 0.8345, 0.0009, 0.014], ["C", 0.6695, 0.17, 0.0139], ["C", 0.8344, 0.502, 0.0127], ["C", 0.9999, 0.8342, 0.0126], ["C", 0.9996, 0.3336, 0.0135], ["Si", 0.1657, 0.6663, 0.0554], ["Si", 0.3333, 0.9999, 0.055], ["Si", 0.167, 0.1667, 0.055], ["Si", 0.3337, 0.4999, 0.0556], ["Si", 0.5004, 0.8337, 0.0555], ["Si", 0.5001, 0.3339, 0.0547], ["Si", 0.6667, 0.6668, 0.0554], ["Si", 0.8335, 0.9999, 0.0554], ["Si", 0.6672, 0.1674, 0.0552], ["Si", 0.8338, 0.5004, 0.0548], ["Si", 0.9999, 0.8335, 0.0547], ["Si", 0.9995, 0.3333, 0.0554], ["C", 0.1667, 0.5, 0.0691], ["C", 0.3333, 0.8333, 0.0691], ["C", 0.1667, 1.0, 0.0691], ["C", 0.3333, 0.3333, 0.0691], ["C", 0.5, 0.6667, 0.0691], ["C", 0.5, 0.1667, 0.0691], ["C", 0.6667, 0.5, 0.0691], ["C", 0.8333, 0.8333, 0.0691], ["C", 0.6667, 1.0, 0.0691], ["C", 0.8333, 0.3333, 0.0691], ["C", 0.0, 0.6667, 0.0691], ["C", 0.0, 0.1667, 0.0691], ["Si", 0.1667, 0.5, 0.1108], ["Si", 0.3333, 0.8333, 0.1108], ["Si", 0.1667, 1.0, 0.1108], ["Si", 0.3333, 0.3333, 0.1108], ["Si", 0.5, 0.6667, 0.1108], ["Si", 0.5, 0.1667, 0.1108], ["Si", 0.6667, 0.5, 0.1108], ["Si", 0.8333, 0.8333, 0.1108], ["Si", 0.6667, 1.0, 0.1108], ["Si", 0.8333, 0.3333, 0.1108], ["Si", 0.0, 0.6667, 0.1108], ["Si", 0.0, 0.1667, 0.1108], ["C", 0.1667, 0.6667, 0.1247], ["C", 0.3333, 0.0, 0.1247], ["C", 0.1667, 0.1667, 0.1247], ["C", 0.3333, 0.5, 0.1247], ["C", 0.5, 0.8333, 0.1247], ["C", 0.5, 0.3333, 0.1247], ["C", 0.6667, 0.6667, 0.1247], ["C", 0.8333, 0.0, 0.1247], ["C", 0.6667, 0.1667, 0.1247], ["C", 0.8333, 0.5, 0.1247], ["C", 0.0, 0.8333, 0.1247], ["C", 0.0, 0.3333, 0.1247], ["Si", 0.1667, 0.6667, 0.1662], ["Si", 0.3333, 0.0, 0.1662], ["Si", 0.1667, 0.1667, 0.1662], ["Si", 0.3333, 0.5, 0.1662], ["Si", 0.5, 0.8333, 0.1662], ["Si", 0.5, 0.3333, 0.1662], ["Si", 0.6667, 0.6667, 0.1662], ["Si", 0.8333, 0.0, 0.1662], ["Si", 0.6667, 0.1667, 0.1662], ["Si", 0.8333, 0.5, 0.1662], ["Si", 0.0, 0.8333, 0.1662], ["Si", 0.0, 0.3333, 0.1662], ["C", 1.0, 0.5, 0.18], ["C", 0.1667, 0.8333, 0.18], ["C", 0.0, 0.0, 0.18], ["C", 0.1667, 0.3333, 0.18], ["C", 0.3333, 0.6667, 0.18], ["C", 0.3333, 0.1667, 0.18], ["C", 0.5, 0.5, 0.18], ["C", 0.6667, 0.8333, 0.18], ["C", 0.5, 1.0, 0.18], ["C", 0.6667, 0.3333, 0.18], ["C", 0.8333, 0.6667, 0.18], ["C", 0.8333, 0.1667, 0.18], ["Si", 1.0, 0.5, 0.2216], ["Si", 0.1667, 0.8333, 0.2216], ["Si", 0.0, 0.0, 0.2216], ["Si", 0.1667, 0.3333, 0.2216], ["Si", 0.3333, 0.6667, 0.2216], ["Si", 0.3333, 0.1667, 0.2216], ["Si", 0.5, 0.5, 0.2216], ["Si", 0.6667, 0.8333, 0.2216], ["Si", 0.5, 1.0, 0.2216], ["Si", 0.6667, 0.3333, 0.2216], ["Si", 0.8333, 0.6667, 0.2216], ["Si", 0.8333, 0.1667, 0.2216], ["C", 0.1667, 0.6667, 0.2355], ["C", 0.3333, 0.0, 0.2355], ["C", 0.1667, 0.1667, 0.2355], ["C", 0.3333, 0.5, 0.2355], ["C", 0.5, 0.8333, 0.2355], ["C", 0.5, 0.3333, 0.2355], ["C", 0.6667, 0.6667, 0.2355], ["C", 0.8333, 0.0, 0.2355], ["C", 0.6667, 0.1667, 0.2355], ["C", 0.8333, 0.5, 0.2355], ["C", 0.0, 0.8333, 0.2355], ["C", 0.0, 0.3333, 0.2355], ["H", 0.1667, 0.6667, 0.2591], ["H", 0.3333, 0.0, 0.2591], ["H", 0.1667, 0.1667, 0.2591], ["H", 0.3333, 0.5, 0.2591], ["H", 0.5, 0.8333, 0.2591], ["H", 0.5, 0.3333, 0.2591], ["H", 0.6667, 0.6667, 0.2591], ["H", 0.8333, 0.0, 0.2591], ["H", 0.6667, 0.1667, 0.2591], ["H", 0.8333, 0.5, 0.2591], ["H", 0.0, 0.8333, 0.2591], ["H", 0.0, 0.3333, 0.2591], ["O", 0.6209, 0.2216, 0.8797], ["Nb", 0.4771, 0.45, 0.6831], ["O", 0.2714, 0.2938, 0.8093], ["O", 0.4732, 0.7237, 0.9163], ["O", 0.3218, 0.1448, 0.64], ["O", 0.8761, 0.1764, 0.8383], ["La", 0.5769, 0.063, 0.8411], ["Nb", 0.2885, 0.185, 0.7273], ["O", 0.4989, 0.9954, 0.6404], ["O", 0.8026, 0.8254, 0.8223], ["O", 0.6766, 0.3478, 0.6403], ["O", 0.2041, 0.7756, 0.7839], ["O", 0.861, 0.6468, 0.7508], ["O", 0.5583, 0.5305, 0.9022], ["O", 0.4541, 0.2584, 0.6977], ["O", 0.6474, 0.1484, 0.7913], ["O", 0.2979, 0.3619, 0.7056], ["Nb", 0.5955, 0.6613, 0.931], ["O", 0.4567, 0.3541, 0.7568], ["La", 0.1845, 0.0559, 0.7988], ["O", 0.1718, 0.3545, 0.9643], ["La", 0.6084, 0.1664, 0.6782], ["O", 0.5817, 0.6519, 0.7785], ["O", 0.0108, 0.9971, 0.6413], ["O", 0.4793, 0.4777, 0.6418], ["O", 0.9618, 0.3775, 0.78], ["O", 0.4737, 0.5801, 0.8329], ["La", 0.868, 0.9813, 0.8655], ["O", 0.1264, 0.4968, 0.8409], ["O", 0.5003, 0.5273, 0.9634], ["O", 0.9841, 0.4912, 0.6382], ["O", 0.223, 0.4376, 0.9088], ["La", 0.9721, 0.721, 0.9258], ["O", 0.8571, 0.8717, 0.6944], ["O", 0.3613, 0.0744, 0.8288], ["O", 0.6835, 0.1933, 0.734], ["O", 0.6838, 0.516, 0.6914], ["La", 0.0956, 0.7884, 0.7336], ["O", 0.8378, 0.1634, 0.6399], ["O", 0.3616, 0.9085, 0.8733], ["O", 0.8188, 0.4132, 0.8272], ["La", 0.3877, 0.7607, 0.6819], ["Nb", 0.8337, 0.0064, 0.9371], ["O", 0.9902, 0.1, 0.9095], ["Nb", 0.3311, 0.7255, 0.7697], ["Nb", 0.1953, 0.9868, 0.6635], ["O", 0.3541, 0.2184, 0.8815], ["La", 0.1134, 0.384, 0.7376], ["O", 0.8131, 0.6646, 0.9631], ["O", 0.3092, 0.9396, 0.6873], ["O", 0.2823, 0.0379, 0.7516], ["O", 0.2968, 0.5328, 0.7761], ["Nb", 0.1841, 0.524, 0.9404], ["O", 0.3358, 0.1609, 0.9634], ["La", 0.7577, 0.289, 0.9244], ["O", 0.7868, 0.8159, 0.9142], ["O", 0.0011, 0.6852, 0.6879], ["O", 0.5836, 0.4224, 0.8094], ["O", 0.0914, 0.9857, 0.8488], ["O", 0.9966, 0.0101, 0.963], ["O", 0.1554, 0.834, 0.6375], ["O", 0.5118, 0.6256, 0.6994], ["O", 0.7708, 0.9747, 0.7575], ["O", 0.1508, 0.4892, 0.6886], ["O", 0.327, 0.6665, 0.9653], ["O", 0.1554, 0.1987, 0.7527], ["O", 0.1728, 0.654, 0.9134], ["La", 0.7304, 0.3957, 0.7725], ["O", 0.9604, 0.1837, 0.6896], ["O", 0.0062, 0.4901, 0.9616], ["O", 0.18, 0.9565, 0.907], ["O", 0.6584, 0.9673, 0.6897], ["O", 0.6044, 0.8586, 0.8518], ["Nb", 0.639, 0.0362, 0.7582], ["O", 0.145, 0.0424, 0.7007], ["Nb", 0.8486, 0.54, 0.6684], ["Nb", 0.9592, 0.3651, 0.8219], ["O", 0.3325, 0.6627, 0.6388], ["O", 0.2198, 0.6572, 0.7336], ["O", 0.7246, 0.0426, 0.9104], ["O", 0.1469, 0.3341, 0.6382], ["O", 0.8539, 0.373, 0.685], ["Nb", 0.8205, 0.9852, 0.6704], ["O", 0.5198, 0.011, 0.9646], ["O", 0.6945, 0.8514, 0.6398], ["O", 0.8365, 0.6541, 0.6377], ["O", 0.8261, 0.5084, 0.8999], ["Nb", 0.267, 0.0295, 0.8685], ["O", 0.6696, 0.3351, 0.9634], ["O", 0.8385, 0.1573, 0.9636], ["O", 0.1654, 0.8223, 0.9632], ["La", 0.2298, 0.2117, 0.9273], ["Nb", 0.4343, 0.4393, 0.7916], ["La", 0.3669, 0.8991, 0.9292], ["O", 0.6793, 0.8415, 0.9638], ["La", 0.6382, 0.4284, 0.8647], ["O", 0.4694, 0.874, 0.7412], ["Nb", 0.0173, 0.3496, 0.6653], ["La", 0.3314, 0.632, 0.871], ["O", 0.5075, 0.8513, 0.7965], ["Nb", 0.6107, 0.7591, 0.8159], ["La", 0.7141, 0.7384, 0.7336]]}, "definitions": "The barrier for holes is the channel's valence edge less the insulator's, and that for electrons is the insulator's conduction edge less the channel's. By our own rule, the glass's valence edge passes over one filled level for every 20 anions, which in oxides usually puts it 0.2 to 0.7 eV under the highest, and with nitrogen can put it further. Its conduction edge passes over up to as many empty levels that are spread over fewer than ten atoms.", "run_times": ["r²SCAN and HSE06 on the channel's crystal (8 atoms): 8 s on 16 vCPUs (Intel Xeon).", "melt, quench and vibrations of the glass with PET-MAD, 6 runs (96 atoms): 1,830 to 2,358 s each on 4 vCPUs (AMD EPYC).", "r²SCAN relaxation of the glass in the DFT code, 6 runs (96 atoms): 200 to 916 s each on 16 vCPUs (AMD EPYC).", "levels of the glass in the DFT code, once with HSE06 and twice with dielectric-dependent PBE0, 6 runs (96 atoms): 263 to 400 s each on 16 vCPUs (AMD EPYC, Intel Xeon).", "melt and quench of the insulator on the channel with PET-MAD, 10 runs (270 atoms): 565 to 1,582 s each on 16 vCPUs (AMD EPYC, Intel Xeon).", "r²SCAN relaxation of the stack in the DFT code, 10 runs (366 atoms): 284 to 599 s each on 16 vCPUs (AMD EPYC, Intel Xeon)."]}